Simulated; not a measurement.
{"formula": "V4Ru5Ga", "space_group": "P4/mmm", "property": "electric field gradients and quadrupole couplings", "method": {"name": "r²SCAN", "program": "dft", "known_error": "In our tests on 74 crystals, none a known magnet or with a U, 83 quadrupole couplings lay typically 10% from the measured ones, but small ones can be far off, and in four salts with nearly degenerate d orbitals Fe's Mössbauer splittings were mostly 1.6 to 3 times too large."}, "notes": ["The gradients are for atoms at rest. Vzz is the tensor's principal value of largest size. A coupling is the size of eQVzz/h, for the isotope's tabulated quadrupole moment Q (Stone, IAEA, INDC(NDS)-0833, 2021). A site's number counts its element's sites in the structure's order.", "The gradients are those of the magnetic state, whose order, uneven filling of the orbitals or slight distortion can give a site a gradient or an asymmetry that the structure's symmetry forbids. Where it makes a site's atoms differ, the largest is given. An NQR line leaves out the hyperfine field of that order, which would split it.", "The remaining notes are on the crystal's structure and ground state.", "r²SCAN can give a metal moments that are too large, or that the real one lacks, and can choose the wrong order."], "caution": "The crystal's structure or ground state is in some doubt; see the notes after the results.", "structure": {"cell": {"a": 2.993, "c": 14.966}, "sites": [["V", "2g", 0, 0, 0.1007], ["V", "2g", 0, 0, 0.3028], ["Ru", "1c", 0.5, 0.5, 0], ["Ru", "2h", 0.5, 0.5, 0.1972], ["Ru", "2h", 0.5, 0.5, 0.3969], ["Ga", "1b", 0, 0, 0.5]], "relaxed_in": "r²SCAN", "starting_structure": "a calculated one from the Alexandria database"}, "values": {"sites": {"V1": {"Vzz_1e21_V_per_m2": 0.13, "asymmetry": 0.0, "isotope": "51V", "quadrupole_coupling_size_MHz": 0.165, "highest_NQR_line_MHz": 0.035}, "V2": {"Vzz_1e21_V_per_m2": 0.88, "asymmetry": 0.0, "isotope": "51V", "quadrupole_coupling_size_MHz": 1.11, "highest_NQR_line_MHz": 0.238}, "Ru1": {"Vzz_1e21_V_per_m2": -1.24, "asymmetry": 0.0, "isotope": "101Ru", "quadrupole_coupling_size_MHz": 13.8, "highest_NQR_line_MHz": 4.14}, "Ru2": {"Vzz_1e21_V_per_m2": -0.72, "asymmetry": 0.0, "isotope": "101Ru", "quadrupole_coupling_size_MHz": 8.02, "highest_NQR_line_MHz": 2.41}, "Ru3": {"Vzz_1e21_V_per_m2": -2.14, "asymmetry": 0.0, "isotope": "101Ru", "quadrupole_coupling_size_MHz": 23.8, "highest_NQR_line_MHz": 7.15}, "Ga": {"Vzz_1e21_V_per_m2": -3.18, "asymmetry": 0.0, "Vzz_axis": "along c", "isotope": "69Ga", "quadrupole_coupling_size_MHz": 13.2, "highest_NQR_line_MHz": 6.58}}}, "ground_state": {"method": "r²SCAN", "program": "dft", "energy_above_hull_meV_per_atom": 35, "magnetic_order": "ferromagnetic", "kind_of_order_is_decided_in_this_method": false}, "notes_on_the_results": {"notes": ["By Löwdin's projections, Ga's p orbital along the axis of Vzz holds 0.88 electrons, and the two across it 0.75 each on average. These counts move charge from anions to cations, so they compare only between sites with like neighbours, and to about 0.03 electron. In our tests an imbalance of under 0.2 electron followed the gradient poorly.", "At V1, V2, Ru1, Ru2 and Ru3, a coarser mesh of k-points may change the gradient by up to a quarter, or by 0.04 × 10²¹ V/m² where it is small.", "The remaining notes are on the crystal's structure and ground state.", "The magnetic order is undecided, since the lowest states are too close to rank with confidence."]}, "run_times": {"this_property": ["r²SCAN single point with electric field gradients, 2 runs (10 atoms, spin-polarised): 51 s (1,350 k-points) and 92 s (2,888 k-points) on 16 vCPUs (AMD EPYC).", "r²SCAN single point (10 atoms, 676 k-points, spin-polarised): 1.8 min on 4 vCPUs (AMD EPYC).", "Together these used 45 vCPU-minutes."]}}